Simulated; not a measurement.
{"formula": "Sr3Fe2Ge3O12", "space_group": "Ia-3d", "property": "Bader charges", "method": {"name": "r²SCAN+U (U = 2.5 eV on Fe), with Bader's analysis of the density", "program": "our DFT code", "known_error": "In our tests on over 100 crystals, our DFT code's and VASP's mean charges of an element differed by 0.01 e in the median, and by about 0.3 e at most, in perchlorates, where our DFT code's match a calculation with all the electrons."}, "notes": ["A Bader charge is not an oxidation state: in a salt it's usually smaller, and in an alloy it also counts how the atoms share the space.", "Our own script averages the atoms' charges, and gives any maximum of the density on a bond between two like atoms of a non-metal or metalloid to those atoms.", "The remaining notes are on the crystal's structure and ground state.", "In our tests on oxides, the gap in r²SCAN with a U missed measured ones by 0.5 eV on average, and was about as often too wide as too narrow.", "r²SCAN+U can choose the wrong magnetic order, or give one to a crystal that really has none."], "structure": {"cell": {"a": 12.639}, "sites": [["Sr", "24c", 0.125, 0, 0.25], ["Fe", "16a", 0, 0, 0], ["Ge", "24d", 0.375, 0, 0.25], ["O", "96h", 0.0379, 0.0472, 0.6505]], "relaxed_in": "r²SCAN+U (U = 2.5 eV on Fe)", "starting_structure": "a guess, made by putting other elements into another crystal's structure, and relaxing or resizing it with learned potentials"}, "values": {"mean_charges_e": {"Sr": 1.63, "Fe": 1.99, "Ge": 2.42, "O": -1.34}, "mean_basin_volumes_Å3": {"Sr": 15.4, "Fe": 7.8, "Ge": 8.1, "O": 13.9}}, "ground_state": {"method": "r²SCAN+U", "program": "our DFT code", "energy_above_hull_meV_per_atom": 0, "magnetic_order": "antiferromagnetic"}, "run_times": {"this_property": ["Our DFT code, r²SCAN+U single point with Bader charges (160 atoms, 32 k-points, spin-polarised): 5.3 min on 32 vCPUs (Intel Xeon)."]}}